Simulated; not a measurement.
{"formula": "MgAlO(PO4)", "space_group": "P2_1/c", "property": "quasiparticle band gap", "method": {"name": "G₀W₀ from r²SCAN, without phonons or spin–orbit coupling", "program": "dft", "known_error": "In our tests on 11 crystals to which it gave over 7 eV, G₀W₀ from r²SCAN missed the measured band gap by 0.45 eV on average and by up to 0.9, and was too wide in all five oxides and too narrow in three of four fluorides."}, "notes": ["Excitons absorb light below this gap: by some tens of meV in a covalent semiconductor, by up to several tenths of an eV in an oxide, and by 1 to 4 eV where molecular ions or separate groups, such as NO₂⁻ or VO₄³⁻, hold them.", "The DFT code gives the quasiparticle levels, and our own scripts extrapolate them in plane waves and k-points and interpolate them onto a denser mesh of k-points.", "Coordinates of k are in the reciprocal axes of the conventional cell."], "values": {"band_gap_eV": 8.83, "gap_type": "indirect, but nearly direct", "valence_top_at": "zone-boundary point k = (0.5, 0, 0)", "conduction_bottom_at": "Γ", "least_direct_gap_eV": 8.92, "least_direct_gap_at": "Γ", "numerical_error_eV": 0.1, "quasiparticle_weight_at_valence_top": 0.82, "quasiparticle_weight_at_conduction_bottom": 0.88, "gap_between_the_same_states_in_r²SCAN_eV": 5.88, "gap_between_the_same_states_with_bare_exchange_eV": 15.4}, "structure": {"cell": {"a": 7.111, "b": 10.342, "c": 5.454, "beta": 98.51}, "sites": [["Mg", "4e", 0.0154, 0.1421, 0.1162], ["Al", "4e", 0.36, 0.1747, 0.5573], ["P", "4e", 0.2188, 0.5983, 0.9327], ["O", "4e", 0.0857, 0.6846, 0.0599], ["O", "4e", 0.1107, 0.5457, 0.688], ["O", "4e", 0.2688, 0.2191, 0.2554], ["O", "4e", 0.2853, 0.015, 0.6069], ["O", "4e", 0.3914, 0.6768, 0.8819]], "relaxed_in": "r²SCAN", "starting_structure": "a calculated one from the Materials Project"}, "ground_state": {"method": "r²SCAN", "program": "dft", "energy_above_hull_meV_per_atom": 0, "band_gap_eV": 5.88, "magnetic_order": "none"}, "notes_on_the_results": {"notes": ["On 20 k-points, with the screening and the empty bands cut off at 100 eV, G₀W₀'s gap is an unconverged 8.18 eV. Extrapolating the mesh, from 8 and 20 points, changes that by −0.01 eV. Extrapolating the basis, by runs with harder PAW files and cutoffs of up to 260 eV on a coarser mesh, and by a remainder that is fitted to higher cutoffs in small cells, changes it by +0.67 eV. The numerical error is about ±0.10 eV, mostly from the basis.", "Leaving out phonons usually makes so wide a gap wider than the real one, but G₀W₀ itself can fall short here, and the two errors then partly cancel: against measured gaps with the phonons' narrowing removed, G₀W₀ from r²SCAN was 0.3 eV too narrow in MgO and 0.9 in LiF."]}, "run_times": {"this_property": ["G₀W₀@r²SCAN quasiparticle energies with their ground state, 3 runs (32 atoms): from 20 s (8 k-points, 997 bands, 100 eV screening cutoff) to 67 s (20 k-points, 997 bands, 100 eV screening cutoff) on 16 vCPUs (AMD EPYC), summing to 2.2 min.", "G₀W₀@r²SCAN quasiparticle energies with their ground state, 2 runs (32 atoms, 2 k-points): 28 s (997 bands, 100 eV screening cutoff) and 47 s (1,081 bands, 105 eV screening cutoff) on 4 vCPUs (AMD EPYC).", "G₀W₀@r²SCAN quasiparticle energies with their ground state (32 atoms, 2 k-points, 3,888 bands, 260 eV screening cutoff): 1.8 min on 60 vCPUs (Intel Xeon).", "r²SCAN single point with band energies (32 atoms, 36 k-points, bands at 6 k-points): 7 s on 16 vCPUs (AMD EPYC).", "Together these used 2.5 vCPU-hours."]}}